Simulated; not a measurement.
{"formula": "SrUNbO6", "space_group": "P-31c", "property": "effective masses", "method": {"name": "r²SCAN+U without spin–orbit coupling or phonons, as the bare bands' conductivity masses, averaged over each edge's carriers at 300 K", "program": "The DFT code and BoltzTraP2 26.3.1"}, "notes": ["A carrier's mass is the harmonic mean over directions.", "The distance to the next band is the least at one k-point, among the states within 0.1 eV of the edge.", "A density-of-states mass is that of one band with both spins which would hold as many carriers.", "The moments are held in their order, which a real crystal may have lost at 300 K. Another order, even of nearly the same energy, can halve or double a heavy mass.", "Values are capped at 50 mₑ. A heavier mass is only rough, and the interpolation's noise can make it far too light.", "These masses can depend strongly on the U, and with the same U two codes differed by a quarter in one of our tests. Real carriers in such a crystal may hop as small polarons, which are left out.", "In reality an actinide's 5f bands are much changed by spin–orbit coupling and by correlation, which are left out, so the figures for any edge that is made of them are only a rough guide.", "Coordinates of k are in the reciprocal axes of the conventional cell.", "The remaining notes are on the crystal's structure and ground state.", "The ground state's moments on uranium are the spins alone, without the orbital moments that spin–orbit coupling brings. The real moments on uranium, and their order, may be quite different, or they may vanish.", "In our tests on UO₂, CeO₂ and CeF₃, the gap in r²SCAN+U was about 1 to 3 eV too narrow (against the measured gaps in Chen and Kaltsoyannis, J. Phys. Chem. C 126, 11426, 2022; Lukens et al., Chemical Science, 2023; and Itoh et al., Journal of Luminescence, 2009).", "With spin–orbit coupling a gap in r²SCAN+U is usually too narrow, so it needn't be nearer the real one than the gap without.", "r²SCAN+U can choose the wrong magnetic order, or give one to a crystal that really has none."], "caution": "Some of these results are doubtful; see the notes after them.", "values": {"electron_mass_mₑ": 9.9, "electron_masses_by_direction_mₑ": {"in the ab plane": 7.0, "along c": "over 50"}, "electron_density_of_states_mass_mₑ": 14, "effective_density_of_conduction_states_at_300_K_per_cm3": 1.2e+21, "conduction_bottom_at": "M", "distance_to_the_next_conduction_band_of_its_spin_eV": 0.0, "distance_to_the_conduction_bottom_of_the_other_spin_eV": 0.23, "hole_mass_mₑ": "over 50", "hole_masses_by_direction_mₑ": {"in the ab plane": "over 50", "along c": "over 50"}, "hole_density_of_states_mass_mₑ": 30, "effective_density_of_valence_states_at_300_K_per_cm3": 4.1e+21, "valence_top_at": "near k = (0.25, 0.25, 0.01)", "distance_to_the_next_valence_band_of_its_spin_eV": 0.0, "distance_to_the_valence_top_of_the_other_spin_eV": 1.37}, "structure": {"cell": {"a": 5.605, "c": 10.283}, "sites": [["Sr", "2b", 0, 0, 0], ["U", "2c", "1/3", "2/3", 0.25], ["Nb", "2d", "2/3", "1/3", 0.25], ["O", "12i", 0.0201, 0.3823, 0.6449]], "relaxed_in": "r²SCAN+U (U = 1 eV on uranium)", "starting_structure": "a calculated one from the Alexandria database"}, "ground_state": {"method": "r²SCAN+U", "program": "dft", "energy_above_hull_meV_per_atom": 44, "magnetic_order": "ferromagnetic", "kind_of_order_is_decided_in_this_method": false}, "notes_on_the_results": {"notes": ["Electrons, whose edge lies at M: 6.98 mₑ in the ab plane and 63 along c, with a harmonic mean of 9.92. Their density-of-states mass, that of one band with both spins which would hold as many carriers as all their valleys do, is 13.5 mₑ. At the edge's own wavevector, the next band of its spin lies 0.03 eV higher. Among the states within 0.1 eV of the edge, that vertical distance falls to zero. The other spin's edge lies about 0.23 eV higher.", "The valence band comes within 0.02 eV of its top at M too.", "Holes, whose edge lies at a point near k = (0.25, 0.25, 0.01): 97 mₑ in the ab plane and 73 along c, with a harmonic mean of 87. Their band comes within 0.02 eV of that edge at M, where the gap counts as direct. Their density-of-states mass, that of one band with both spins which would hold as many carriers as all their valleys do, is 30.1 mₑ. At the edge's own wavevector, the next band of its spin lies 0.01 eV lower. Among the states within 0.1 eV of the edge, that vertical distance falls to zero. The other spin's edge lies about 1.37 eV lower.", "The remaining notes are on the crystal's structure and ground state.", "The magnetic order is undecided, since the lowest states are too close to rank with confidence."], "on_the_method": {"known_error": "We have no test on magnets or on bands as narrow as its electrons' and holes', whose masses depend strongly on the functional and the U, and whose real carriers often hop as small polarons."}}, "run_times": {"this_property": ["r²SCAN+U single point with band energies, 5 runs (18 atoms, 196 k-points, spin-polarised): from 10 s (bands at 2 k-points) to 70 s (bands at 196 k-points) on 16 vCPUs, summing to 3.2 min.", "BoltzTraP2, band interpolation and Boltzmann transport (18 atoms, 11 bands, 199 irreducible k-points): 4 s on 4 vCPUs (AMD EPYC).", "Together these used 51 vCPU-minutes."]}}